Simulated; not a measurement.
{"material": "amorphous Ge₃₀Si₃₀Se₄₀", "family": "infrared chalcogenide glasses", "design": {"base": "Se", "second": "Ge", "second_percent": 30, "third": "Si", "third_percent": 30, "fourth": null, "fourth_percent": 0}, "nominal_atomic_percent": {"Ge": 30.0, "Se": 40.0, "Si": 30.0}, "method": "One cell of this glass, which learned potentials quenched from the melt and DFT then relaxed. One cell's values scatter about the glass's. The melts were cooled under a load, which was chosen to bring six trial glasses near their measured densities. So fast a quench leaves more disorder than a real glass has, and the composition may really crystallise or unmix. VASP then calculated the cells in r²SCAN+rVV10 at one k-point, without spin. A cell counts as relaxed if no force is over 0.15 eV/Å. A learned potential proposes how the ions follow a strain or a field, and directions in which it slides are pinned. That can leave one cell's modulus a fifth too high. The moduli are Voigt's averages, an upper bound. Neighbours are counted within 0.4 Å of the sum of their covalent radii but not across four-membered rings, and their means are over the atoms. The mean bond length averages each kind of bond's median. The formation energy is from the elements' crystals and molecules, whose runs had their own cutoff and k-meshes, with no correction. The electrons' responses are plain r²SCAN's. The spectrum is of independent electrons on a finer mesh, with the empty bands raised by HSE06's shift. Tauc's line is fitted where α is 100,000 to 400,000 per cm. The index is at 1550 nm, from that spectrum alone. The index leaves out the defects' absorption, below the Tauc gap or under 0.25 eV in r²SCAN. A nearly gapless cell's index can be a fifth from the others'.", "check_against_measurements": {"summary": "Against measurements on chalcogenide films and glasses, this method's mean error, and its root-mean-square error in a change, were: density 3% low and 4% (32 cases, and 1 with no value); Young's modulus 14% low and 20% (32 cases); index 7% high and 11% (18 cases); dielectric constant κ 4% high and 24% (8 cases, and 2 with no value); Tauc gap 22% low and 29% (27 cases). Over amorphous materials of all sorts, they were 1% high and 2% for 50 bond lengths, and 1% high and 13% for 53 coordination numbers. Between like materials the Tauc gap did no better than predicting no change. There were too few cases to judge dielectric constant κ. No formation energy or thermal conductivity was compared.", "properties": {"density": {"bar": "met", "least_change_taken_as_resolved": "10%"}, "Young's modulus": {"bar": "missed, with an error in a change of 20%, against a bar of 13% and 44% for predicting no change", "least_change_taken_as_resolved": "22%"}, "refractive index": {"bar": "missed, with an error in a change of 11%, against a bar of 3.5% and 22% for predicting no change", "least_change_taken_as_resolved": "13%"}, "mean bond length": {"bar": "missed, with an error in a change of 2.7% among films, against a bar of 2% and 22% for predicting no change", "least_change_taken_as_resolved": "4%"}, "mean coordination number": {"bar": "missed, with an error in a change of 13% (15% among films), against a bar of 10% and 69% for predicting no change", "least_change_taken_as_resolved": "17%"}}, "failed": {"Tauc gap, between like materials": "an error in a change of 29%, against a bar of 9% and 24% for predicting no change"}}, "atoms_in_the_cell": {"Ge": 30, "Se": 40, "Si": 30}, "density_g_per_cm3": 4.009, "youngs_modulus_gpa": 38.174, "mean_coordination": 3.18, "mean_bond_length_angstrom": 2.398, "formation_energy_ev_per_atom": -0.102, "bulk_modulus_gpa": 25.971, "shear_modulus_gpa": 15.208, "failures": [], "structure_from_the_learned_potential": {"cubic_cell_side_angstrom": 13.701, "positions_angstrom": {"Ge": [[10.928, 5.622, 4.658], [7.779, 3.475, 3.982], [12.657, 11.805, 6.149], [5.614, 9.939, 8.17], [10.065, 3.583, 1.045], [13.103, 6.258, 2.116], [0.344, 0.296, 6.112], [6.586, 3.49, 8.324], [8.192, 1.658, 5.578], [12.561, 9.292, 0.582], [11.43, 1.888, 4.346], [6.551, 2.23, 2.113], [5.13, 8.166, 6.451], [7.992, 5.056, 7.008], [0.344, 8.655, 9.459], [1.504, 2.038, 2.069], [7.124, 9.256, 10.122], [12.905, 9.058, 6.139], [5.055, 4.73, 12.523], [2.585, 9.294, 10.546], [12.281, 4.543, 0.628], [10.499, 4.982, 6.97], [8.441, 4.844, 13.204], [13.47, 2.071, 7.925], [11.069, 8.143, 4.632], [7.949, 2.41, 10.173], [0.087, 12.869, 0.241], [1.032, 3.22, 11.704], [1.919, 13.282, 9.941], [10.408, 2.779, 10.295]], "Se": [[6.938, 5.494, 4.955], [1.25, 3.869, 7.383], [2.957, 4.748, 4.344], [6.064, 11.689, 11.767], [10.233, 5.063, 11.272], [10.58, 12.739, 7.012], [5.125, 4.375, 1.558], [0.25, 5.342, 10.812], [8.724, 0.011, 13.425], [1.331, 8.72, 4.514], [9.457, 7.264, 1.337], [0.129, 11.195, 8.422], [0.856, 11.748, 11.967], [1.856, 12.171, 3.472], [8.957, 8.866, 5.482], [4.736, 1.465, 3.649], [4.165, 7.501, 10.602], [8.18, 13.661, 3.842], [2.598, 13.351, 6.706], [7.008, 2.836, 12.349], [6.586, 11.739, 6.782], [3.85, 0.926, 10.648], [8.349, 0.132, 9.551], [9.231, 10.049, 12.431], [6.025, 1.507, 6.969], [6.313, 8.152, 13.689], [11.233, 12.519, 10.882], [11.211, 7.005, 8.07], [3.147, 3.288, 12.781], [11.208, 11.767, 2.986], [12.13, 8.117, 12.179], [4.008, 13.428, 0.485], [1.537, 6.83, 1.116], [1.817, 7.407, 7.685], [7.587, 10.657, 2.121], [4.544, 4.574, 9.002], [9.302, 10.017, 9.026], [13.382, 5.663, 4.519], [7.62, 6.888, 8.518], [4.378, 9.304, 3.052]], "Si": [[12.429, 1.074, 13.485], [11.192, 2.9, 7.997], [1.994, 13.434, 1.56], [10.22, 12.075, 12.917], [0.123, 2.831, 0.225], [3.676, 10.968, 9.208], [2.416, 10.19, 12.747], [0.181, 1.839, 4.19], [5.581, 9.957, 1.221], [10.107, 3.734, 3.431], [10.415, 1.276, 6.489], [4.899, 12.75, 10.023], [1.037, 3.804, 5.133], [9.292, 8.241, 7.683], [12.292, 5.811, 12.299], [11.431, 8.052, 2.265], [3.553, 3.158, 2.779], [2.232, 11.181, 7.438], [2.203, 10.018, 2.798], [1.246, 9.097, 0.84], [11.922, 1.016, 11.225], [10.354, 1.174, 0.882], [4.411, 11.319, 13.385], [2.807, 9.106, 6.361], [10.337, 0.229, 3.017], [8.294, 9.119, 0.603], [11.899, 11.566, 0.786], [6.47, 13.312, 8.369], [0.288, 1.443, 10.183], [4.165, 6.899, 8.375]]}}, "structure_relaxed_by_dft": {"cubic_cell_side_angstrom": 13.68, "positions_angstrom": {"Ge": [[10.787, 5.548, 4.731], [7.68, 3.391, 4.081], [12.696, 11.846, 6.123], [5.638, 9.837, 8.092], [10.064, 3.567, 1.053], [13.041, 6.253, 2.165], [0.354, 0.373, 6.119], [6.582, 3.247, 8.748], [8.186, 1.602, 5.675], [12.49, 9.247, 0.6], [11.403, 1.877, 4.399], [6.384, 2.144, 2.208], [4.955, 8.236, 6.294], [7.911, 4.822, 7.259], [0.23, 8.903, 9.505], [1.554, 2.07, 2.139], [7.082, 9.071, 10.025], [12.786, 9.126, 6.066], [5.008, 4.752, 10.328], [2.572, 9.361, 10.508], [12.314, 4.509, 0.658], [10.421, 4.917, 7.076], [8.366, 4.708, 13.117], [13.429, 2.038, 7.959], [10.962, 8.075, 4.647], [8.161, 2.12, 10.274], [0.14, 12.83, 0.351], [1.172, 3.352, 11.612], [2.055, 13.331, 9.978], [10.533, 2.638, 10.391]], "Se": [[6.975, 5.426, 5.163], [0.94, 4.03, 7.401], [2.898, 4.789, 4.447], [6.083, 11.679, 11.834], [10.215, 4.941, 11.265], [10.588, 12.677, 6.994], [4.966, 4.184, 1.57], [0.163, 5.417, 10.757], [8.79, 13.68, 13.444], [1.226, 8.782, 4.501], [9.361, 7.216, 1.359], [0.138, 11.339, 8.416], [0.897, 11.779, 12.001], [2.12, 12.163, 3.524], [8.899, 8.834, 5.587], [4.642, 1.415, 3.896], [4.202, 7.564, 10.438], [8.189, 13.583, 3.892], [2.63, 13.506, 6.759], [7.09, 2.726, 12.316], [6.635, 11.638, 6.753], [4.03, 0.961, 10.594], [8.521, 13.509, 9.608], [9.221, 10.048, 12.436], [6.146, 1.391, 7.104], [6.279, 8.14, 13.65], [11.36, 12.452, 10.938], [11.324, 6.972, 8.026], [3.4, 3.901, 12.054], [11.195, 11.702, 3.054], [12.003, 8.094, 12.175], [4.013, 13.504, 0.428], [1.493, 6.823, 1.154], [1.568, 7.695, 7.659], [7.509, 10.621, 2.16], [3.999, 4.845, 8.071], [9.346, 9.945, 9.096], [13.266, 5.716, 4.572], [7.756, 6.784, 8.724], [4.225, 9.036, 2.901]], "Si": [[12.535, 1.103, 13.545], [11.178, 2.842, 8.068], [2.068, 13.441, 1.621], [10.257, 12.034, 12.948], [0.292, 2.877, 0.212], [3.771, 10.958, 9.151], [2.435, 10.206, 12.746], [0.158, 1.88, 4.203], [5.522, 9.911, 1.235], [10.031, 3.671, 3.454], [10.408, 1.243, 6.551], [5.005, 12.697, 10.036], [0.948, 3.87, 5.158], [9.35, 8.168, 7.768], [12.238, 5.801, 12.296], [11.33, 7.985, 2.275], [3.564, 3.158, 2.967], [2.26, 11.346, 7.461], [2.15, 10.02, 2.759], [1.2, 9.088, 0.809], [12.084, 0.963, 11.291], [10.415, 1.167, 0.928], [4.41, 11.35, 13.412], [2.701, 9.288, 6.301], [10.325, 0.202, 3.068], [8.25, 9.111, 0.617], [11.898, 11.532, 0.862], [6.628, 13.15, 8.404], [0.424, 1.483, 10.212], [3.873, 7.086, 8.168]]}}, "run_times": ["melt and quench on a learned NEP in LAMMPS, and an anneal on PET-MAD-S 1.6, 6 runs (100 atoms): 1,296 to 1,346 s each on 4 vCPUs (AMD EPYC).", "r²SCAN+rVV10 relaxation in VASP, 6 runs (100 atoms): 310 to 1,901 s each on 16 vCPUs (AMD EPYC).", "r²SCAN response to a field in VASP, 4 runs (100 atoms): 1,047 to 2,130 s each on 16 vCPUs (AMD EPYC, Intel Xeon).", "r²SCAN+rVV10 force constants in VASP, 4 runs (100 atoms): 335 to 651 s each on 16 vCPUs (AMD EPYC).", "r²SCAN+rVV10 elastic constants in VASP, 6 runs (100 atoms): 588 to 908 s each on 16 vCPUs (AMD EPYC, Intel Xeon).", "HSE06 levels in VASP, 4 runs (100 atoms): 106 to 270 s each on 16 vCPUs (AMD EPYC).", "r²SCAN optical spectrum in VASP, 4 runs (100 atoms): 357 to 744 s each on 16 vCPUs (AMD EPYC, Intel Xeon)."]}